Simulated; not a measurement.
{"formula": "RbPuSn2Br8", "space_group": "P-1", "property": "orbital make-up of the electronic states", "method": {"name": "r²SCAN+U (U = 1 eV on Pu), with Löwdin's projections of the states", "program": "dft", "known_error": "We haven't tested it with a U on an f shell, and without a U another choice of orbitals often changes a share by 10 to 60% of itself, and typically moves a centre by 0.1 eV, or by 0.3 for an early metal's d and 0.7 for a metal's p."}, "notes": ["The DFT code projects the states on free atoms' orbitals, made orthogonal by Löwdin's method, and our own script averages over energy, so counts and shares are approximate.", "A shell's centre is the mean energy of the middle 80% of its filled states, over all its element's atoms, and its marks are the means around their 10% and 90% points. Its count includes its share of the bonds, so a formally empty shell has one too.", "Energies are from the valence-band top, and states are counted down to −12 eV, or −17 for Rb 4p, Pu 6d, Sn 5s, Sn 5p and Br 4p. A shell may have gaps between its marks, so its centre is a mean and needn't be a level. Weight in a distant band can pull a mark far out, and the centre too.", "The U lowers the filled states of the shell that it acts on and raises the empty ones, so these figures depend on its size.", "In reality the 5f states of Pu are much changed by spin–orbit coupling and by correlation, which are left out, so their figures are only a rough guide.", "The shares of the highest filled and the lowest empty state are means over any states that are degenerate with them. Those within 0.3 eV can differ, since a flatter band nearby can outweigh that state.", "The rest of the states lies in shells that aren't named, such as most elements' outer s, or in no orbital, as between the atoms. Most metals' empty p shells aren't projected on, so their neighbours' counts and shares take in part of that weight.", "The d shell of Pu is wide enough to take in part of the neighbours' states, so its weight in the filled states can be too high.", "These states are calculated without spin–orbit coupling, which would split Br 4p, Rb 4p and Sn 5p.", "The remaining notes are on the crystal's structure and ground state.", "r²SCAN+U can choose the wrong magnetic order, or give one to a crystal that really has none."], "caution": "The crystal's structure or ground state is in some doubt; see the notes after the results.", "values": {"filled_shells": {"Rb 4p": {"electrons_per_atom": 6.0, "centre_eV": -9.82, "lower_mark_eV": -9.9, "upper_mark_eV": -9.8}, "Pu 6d": {"electrons_per_atom": 1.8, "centre_eV": null, "lower_mark_eV": null, "upper_mark_eV": -1.4}, "Pu 5f": {"electrons_per_atom": 5.2, "centre_eV": -0.69, "lower_mark_eV": -1.9, "upper_mark_eV": -0.1}, "Sn 5s": {"electrons_per_atom": 1.9, "centre_eV": -4.88, "lower_mark_eV": -7.1, "upper_mark_eV": -0.4}, "Sn 5p": {"electrons_per_atom": 1.4, "centre_eV": null, "lower_mark_eV": null, "upper_mark_eV": -1.1}, "Br 4p": {"electrons_per_atom": 5.4, "centre_eV": -1.93, "lower_mark_eV": -3.3, "upper_mark_eV": -0.9}}, "shares_within_0.3_eV_of_the_valence_band_top_percent": {"Pu 5f": 64, "Br 4p": 26, "Sn 5s": 6, "Sn 5p": 2, "the rest": 1}, "shares_within_0.3_eV_of_the_conduction_band_bottom_percent": {"Pu 5f": 91, "Br 4p": 6, "Sn 5p": 1, "the rest": 1}, "shares_of_the_highest_filled_state_percent": {"Br 4p": 53, "Pu 5f": 26, "Sn 5s": 17, "Sn 5p": 3, "the rest": 1}, "shares_of_the_lowest_empty_state_percent": {"Pu 5f": 92, "Br 4p": 4, "Sn 5p": 3, "the rest": 2}, "other_spins_edge_below_the_valence_band_top_eV": 0.2, "other_spins_edge_above_the_conduction_band_bottom_eV": 1.32, "top_and_bottom_have_opposite_spins": false}, "structure": {"cell": {"a": 6.663, "b": 7.273, "c": 9.606, "alpha": 84.83, "beta": 87.84, "gamma": 88.56}, "sites": [["Rb", "1a", 0, 0, 0], ["Pu", "1b", 0, 0, 0.5], ["Sn", "2i", 0.4988, 0.4865, 0.2492], ["Br", "2i", 0.2418, 0.332, 0.467], ["Br", "2i", 0.2376, 0.8303, 0.2881], ["Br", "2i", 0.2677, 0.8655, 0.7184], ["Br", "2i", 0.2589, 0.3835, 0.055]], "relaxed_in": "r²SCAN+U (U = 1 eV on Pu)", "starting_structure": "a calculated one from the Alexandria database"}, "ground_state": {"method": "r²SCAN+U", "program": "dft", "energy_above_hull_meV_per_atom": 48, "magnetic_order": "ferromagnetic", "kind_of_order_is_decided_in_this_method": false}, "notes_on_the_results": {"notes": ["Part of Pu 6d lies far down, among the s bands, which pull its lower mark down to −14.3 eV, and can pull its centre too, which comes out at −4.58 eV, so neither is given as a value.", "Part of Sn 5p lies far down, among the s bands, which pull its lower mark down to −13.1 eV, and can pull its centre too, which comes out at −3.68 eV, so neither is given as a value.", "The highest energy at which Rb 4p holds most of the states is −9.76 eV, and the next band begins 3.35 eV above that.", "The remaining notes are on the crystal's structure and ground state.", "The ground state's moments on plutonium are the spins alone, without the orbital moments that spin–orbit coupling brings. The real moments on plutonium, and their order, may be quite different, or they may vanish.", "The magnetic order is undecided, since the lowest states are too close to rank with confidence.", "The electrons with a U may settle in several states, and this is the lowest that a search found in this cell."]}, "run_times": {"this_property": ["r²SCAN+U single point with density of states (12 atoms, 48 k-points, 432-point k-mesh for the density of states, spin-polarised): 2.4 min on 16 vCPUs (Intel Xeon)."]}}